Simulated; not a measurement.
{"formula": "Ag3OsI2Br6", "space_group": "C2/m", "property": "magnetic ground state among collinear orders", "method": {"name": "r²SCAN+rVV10", "program": "dft", "known_error": "On oxides and halides that come out as metals without a U in our tests, it told rightly whether a magnet has a net moment or is an antiferromagnet in 25 of 44, and gave moments to 32 of 38 that have no magnetic order. Its competing phases and elements may have used any of our builds. Put on one zero, their energies agreed within 0.13 meV per atom in nine of ten, but about one magnetic run in fifty ended in another state."}, "notes": ["The moments are spins alone, and a site's is that within a sphere whose radius is about 0.4 of its atom's shortest bond. That holds only a third to three quarters of a 4d or 5d ion's spin.", "A label such as Br1 counts that element's sites, in the structure's order.", "The values with spin–orbit coupling rest on a further run, with no atom moved and the spins started along c. All the others leave it out.", "Without a U, r²SCAN+rVV10 can turn an insulating oxide or halide with moments into a metal.", "The magnetic orders were compared without spin–orbit coupling, which is strong on Os, and can change which is lowest.", "r²SCAN+rVV10 can give a metal moments that are too large, or that the real one lacks, and can choose the wrong order."], "caution": "Some of these results are doubtful; see the notes after them.", "structure": {"cell": {"a": 14.54, "b": 7.685, "c": 6.064, "beta": 92.84}, "sites": [["Ag", "2a", 0, 0, 0], ["Ag", "4f", 0.25, 0.25, 0.5], ["Os", "2d", 0, 0.5, 0.5], ["I", "4i", 0.1812, 0, 0.1994], ["Br", "4i", 0.3668, 0, 0.7394], ["Br", "8j", 0.0769, 0.2709, 0.7298]], "relaxed_in": "r²SCAN+rVV10", "starting_structure": "a calculated one from the Alexandria database"}, "values": {"magnetic_order": "antiferromagnetic", "kind_of_order_is_decided_in_this_method": true, "net_moment_μB_per_formula_unit": 0.0, "site_moments_μB": {"Os": [1.27, -1.27], "Br1": [0.06, -0.06], "Br2": [0.06, -0.06]}, "with_spin_orbit": {"sizes_of_spin_moments_μB": {"Os": 1.13}}, "without_it_on_the_same_k_points": {"sizes_of_spin_moments_μB": {"Os": 1.27}}, "list_of_orders": [{"order": "the ground state's order (spins opposed in all of the Os–Os pairs at 6.06 Å, none at 7.68 Å and all at 8.22 Å)", "energy_meV_per_magnetic_atom": -51}, {"order": "spins opposed in all of the Os–Os pairs at 6.06 Å, all at 7.68 Å and half at 8.22 Å", "energy_meV_per_magnetic_atom": -41}, {"order": "spins opposed in none of the Os–Os pairs at 6.06 Å, none at 7.68 Å and all at 8.22 Å", "energy_meV_per_magnetic_atom": -29}, {"order": "spins opposed in all of the Os–Os pairs at 6.06 Å, none at 7.68 Å and none at 8.22 Å", "energy_meV_per_magnetic_atom": -23}, {"order": "parallel spins", "energy_meV_per_magnetic_atom": 0}]}, "ground_state": {"method": "r²SCAN+rVV10", "program": "dft", "energy_above_hull_meV_per_atom": 7}, "notes_on_the_results": {"notes": ["By their coarse meshes of k-points, the list's energies can be several meV off.", "Spins are opposed in all of the Os–Os pairs at 6.06 Å and in none at 7.68 Å. With its spins parallel, the net moment is 2.56 μB per formula unit, which counts the spin outside the spheres too.", "This is the lowest state found from 13 collinear starts. The list's distances and energies, per Os, are from rougher runs with fewer k-points, on the structure relaxed from parallel spins. With the full k-points, and relaxed only where that promised a gain, this state lies 48 meV per Os below parallel spins. Relaxing this order promised next to no gain, so its structure is the one to which the parallel start relaxed. The list leaves out the state without moments, which lies at +256.", "Spin–orbit coupling takes the ground state's density of states at the Fermi level from 0.20 to 0.33 per eV per atom."]}}